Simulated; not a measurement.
{"formula": "NiFeO(PO4)", "space_group": "Pnma", "property": "refractive index and optical absorption", "method": {"name": "r²SCAN+U by independent particles, moved to HSE06's gap, without excitons, local fields, phonons or spin–orbit coupling", "program": "dft", "known_error": "We have no test on magnets, and in our tests on 54 other crystals with direct gaps over 1.2 eV, it missed the refractive index measured below the gap by 3% on average."}, "notes": ["In a magnet one shift for all transitions is crude, and those within an ion's own shell, which colour many such crystals, are missing.", "The onsets share the error of HSE06's gap. In our tests on 44 magnetic insulators of 3d metals, HSE06 missed the measured gap, mostly an edge of absorption, by 0.7 eV on average, and was usually too wide.", "Coordinates of k are in the reciprocal axes of the conventional cell.", "The remaining notes are on the crystal's structure and ground state.", "In our tests on oxides, the gap in r²SCAN with a U missed measured ones by 0.5 eV on average, and was about as often too wide as too narrow.", "r²SCAN+U can choose the wrong magnetic order, or give one to a crystal that really has none."], "structure": {"cell": {"a": 7.203, "b": 6.402, "c": 7.507}, "sites": [["Ni", "4a", 0, 0, 0], ["Fe", "4c", 0.1426, 0.25, 0.2924], ["P", "4c", 0.3699, 0.25, 0.8567], ["O", "4c", 0.0421, 0.25, 0.5268], ["O", "4c", 0.1923, 0.25, 0.9725], ["O", "4c", 0.3976, 0.25, 0.3535], ["O", "8d", 0.1327, 0.5568, 0.235]], "relaxed_in": "r²SCAN+U (U = 2.4 eV on Ni and 2.5 eV on Fe)", "starting_structure": "a measured one from the Crystallography Open Database"}, "values": {"refractive_index_at_long_wavelengths": 1.91, "electronic_permittivity": 3.64, "refractive_index_at_589_nm": 1.97, "refractive_index_at_589_nm_by_polarisation": {"along a": 2.07, "along b": 1.89, "along c": 1.92}, "birefringence_at_long_wavelengths": 0.131, "birefringence_at_589_nm": 0.178, "abbe_number": 19, "onset_of_direct_absorption_at_1_per_μm_eV": 3.69, "onset_above_band_gap_eV": 0.15, "onset_of_direct_absorption_at_10_per_μm_eV": 3.76, "direct_absorption_at_589_nm_per_μm": 0, "efficiency_of_an_ideal_solar_cell_0.5_μm_thick_by_direct_absorption_percent": 0.7}, "ground_state": {"method": "r²SCAN+U", "program": "dft", "energy_above_hull_meV_per_atom": 0, "magnetic_order": "antiferromagnetic"}, "notes_on_the_results": {"notes": ["Every transition is moved up by 1.06 eV, which makes the least direct gap 3.56 eV, as in HSE06. The band gap in HSE06 is 3.53 eV, and without phonons nothing is absorbed between the two.", "The transition across r²SCAN+U's least direct gap, at a point near k = (0.5, 0.45, 0.08), is forbidden or nearly so: its Kane energy 2|p|²/m is under 0.01 eV. No transition at that point up to 3.0 eV higher has a mean Kane energy of 1 eV.", "The polarisations' onsets lie close together: their spread, from where one reaches 1 per μm to where all do, is 0.07 eV.", "Up to 11 eV, the mean ε₂, smoothed, has peaks of 2.4 at 4.0 eV, 1.7 at 4.5 eV, 2.5 at 5.5 eV and 2.5 at 6.3 eV."]}, "run_times": {"this_property": ["HSE06 single point with band energies (32 atoms, 36 k-points, bands at 5 k-points, spin-polarised): 2.1 min on 16 vCPUs (AMD EPYC).", "r²SCAN+U single point with independent-particle optics, 2 runs (32 atoms, 120 k-points, spin-polarised): 1.7 min (1 k-point for the optics, 87 empty bands) and 36 min (122 empty bands) on 16 vCPUs (AMD EPYC).", "Together these used 11 vCPU-hours."]}}